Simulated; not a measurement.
{"formula": "Sc3ZrGe2C2", "space_group": "P3m1", "property": "plasma frequency and Fermi velocity", "method": {"name": "r²SCAN", "program": "The DFT code and BoltzTraP2 26.3.1", "known_error": "In our tests on 28 metals, its plasma frequencies missed the measured ones by 13% in the median and were mostly too high, most of all in the magnets Fe and FeSn, at 1.7 and 2.6 times the measured."}, "notes": ["BoltzTraP2 interpolated the bands from 423 irreducible k-points. The sums over the Fermi surface are at 300 K, without spin–orbit coupling. The plasma frequency is Drude's, unscreened. All electrons are taken to have one mean free path λ, which isn't calculated. Correlations that make electrons heavier are left out."], "structure": {"cell": {"a": 3.33, "c": 13.828}, "sites": [["Sc", "1a", 0, 0, 0], ["Sc", "1a", 0, 0, 0.3213], ["Sc", "1b", "1/3", "2/3", 0.4991], ["Zr", "1b", "1/3", "2/3", 0.8179], ["Ge", "1a", 0, 0, 0.6599], ["Ge", "1b", "1/3", "2/3", 0.1594], ["C", "1c", "2/3", "1/3", 0.4106], ["C", "1c", "2/3", "1/3", 0.9067]], "relaxed_in": "r²SCAN", "starting_structure": "a calculated one from the Open Quantum Materials Database"}, "values": {"plasma_frequency_eV": 4.32, "rms_fermi_velocity_1e5_m_per_s": 7.57, "resistivity_times_mean_free_path_1e-16_ohm_m2": 21.3, "lowest_plasma_frequency_eV": 0.82, "highest_plasma_frequency_eV": 5.25, "resistivity_times_mean_free_path_along_best_axis_1e-16_ohm_m2": 14.3, "resistivity_times_mean_free_path_along_worst_axis_1e-16_ohm_m2": 613}, "ground_state": {"method": "r²SCAN", "program": "dft", "energy_above_hull_meV_per_atom": 62, "magnetic_order": "none"}, "notes_on_the_results": {"notes": ["The plasma frequency is 5.25 eV in the ab plane and 0.82 along c, with a root mean square of 4.32. On their own k-mesh, these sums have 0.21 states per eV and atom at the Fermi level.", "The resistivity times λ is 14.3 × 10⁻¹⁶ Ω m² in the ab plane and 613 along c, with a harmonic mean of 21.3."]}, "run_times": {"this_property": ["r²SCAN single point with band energies (8 atoms, 432 k-points, bands at 88 k-points): 22 s on 4 vCPUs (Intel Xeon).", "r²SCAN single point with band energies, 4 runs (8 atoms, 432 k-points): from 13 s (bands at 423 k-points) to 15 s (bands at 320 k-points) on 16 vCPUs (AMD EPYC), summing to 58 s.", "BoltzTraP2, band interpolation and Boltzmann transport, 3 runs (8 atoms, 5 bands): from 6 s (88 irreducible k-points) to 12 s (423 irreducible k-points) on 4 vCPUs (AMD EPYC), summing to 25 s.", "Together these used 19 vCPU-minutes."]}}